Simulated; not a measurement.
{"formula": "LiOsO3", "space_group": "R3c", "property": "magnetic ground state among collinear orders", "method": {"name": "r²SCAN", "program": "dft", "known_error": "On insulators without a U in our tests, it told rightly whether a magnet has a net moment or is an antiferromagnet in 124 of 135, missed measured ordered moments by 0.4 μB on average, and gave an order to 9 of 22 that really have none. Its competing phases and elements may have used one too. Put on one zero, their energies agreed within 0.13 meV per atom in nine of ten, but about one magnetic run in fifty ended in another state."}, "notes": ["The moments are spins alone, and a site's is that within a sphere whose radius is about 0.4 of its atom's shortest bond. That holds only a third to three quarters of a 4d or 5d ion's spin.", "The values with spin–orbit coupling rest on a further run, with no atom moved and the spins started along c. All the others leave it out.", "With spin–orbit coupling a gap in r²SCAN is usually too narrow, so it needn't be nearer the real one than the gap without.", "The magnetic orders were compared without spin–orbit coupling, which is strong on Os, and can change which is lowest."], "caution": "Some of these results are doubtful; see the notes after them.", "values": {"magnetic_order": "antiferromagnetic", "kind_of_order_is_decided_in_this_method": true, "net_moment_μB_per_formula_unit": 0.0, "site_moments_μB": {"Os": [1.03, -1.03]}, "with_spin_orbit": {"sizes_of_spin_moments_μB": {"Os": 0.97}}, "without_it_on_the_same_k_points": {"sizes_of_spin_moments_μB": {"Os": 1.03}}, "list_of_orders": [{"order": "the ground state's order (spins opposed in all of the Os–Os pairs at 3.66 Å and none at 5.03 Å)", "energy_meV_per_magnetic_atom": -225}, {"order": "spins opposed in 2/3 of the Os–Os pairs at 3.66 Å and 2/3 at 5.03 Å", "energy_meV_per_magnetic_atom": -109}, {"order": "spins opposed in half of the Os–Os pairs at 3.66 Å and none at 5.03 Å", "energy_meV_per_magnetic_atom": -73}, {"order": "spins opposed in half of the Os–Os pairs at 3.66 Å and 2/3 at 5.03 Å", "energy_meV_per_magnetic_atom": -72}, {"order": "parallel spins (0.5 μB on Os)", "energy_meV_per_magnetic_atom": 0}]}, "structure": {"cell": {"a": 5.043, "c": 13.32}, "sites": [["Li", "6a", 0, 0, 0], ["Os", "6a", 0, 0, 0.2147], ["O", "18b", 0.0393, 0.3379, 0.2949]], "relaxed_in": "r²SCAN", "starting_structure": "a calculated one from the Materials Project"}, "measured": ["Measurements find no magnetic order, down to 10 K, by neutron diffraction, on a powder (Shi et al., arXiv:1509.01849, 2015)."], "ground_state": {"method": "r²SCAN", "program": "dft", "energy_above_hull_meV_per_atom": 0}, "notes_on_the_results": {"notes": ["By their coarse meshes of k-points, the list's energies can be several meV off.", "Spins are opposed in all of the Os–Os pairs at 3.66 Å and in none at 5.04 Å. The spins form alternating (001) layers, 2.2 Å apart. The pairs that O bridges at over 140° are Os–O–Os at 3.66 Å (141°), all opposed.", "This is the lowest state found from 13 collinear starts. The list's distances and energies, per Os, are from rougher runs with fewer k-points, on the structure relaxed from parallel spins. With the two compared states relaxed and with the full k-points, this state lies 229 meV per Os below parallel spins. The list leaves out further states, from −25 up. In the list, the states at −109 and 0 are metals.", "Without a U, the gap in r²SCAN of a compound with moments on an open d shell can be several times too narrow."]}}